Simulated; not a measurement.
{"formula": "MgZr6Bi2", "space_group": "P-62m", "property": "optical response and colour of a metal", "method": {"name": "r²SCAN", "program": "dft", "known_error": "In our tests on 21 metals, its reflectance near 633 nm missed the measured one by 4 percentage points in the median, but by 19 to 28 in copper, TiN and AuAl₂, and in an earlier test by 38 in VN."}, "notes": ["The spectrum is that of independent particles, without local fields or spin–orbit coupling. The free electrons' damping isn't calculated, but taken as 0.1 eV. The transitions between bands are smeared by 0.1 eV, and their lifetimes, which would smooth peaks and dips, are left out.", "A reflectance is a flat surface's at normal incidence, and the colour is that of its mirror reflection in daylight. They and ε are means over polarisations. The film is free-standing and has that mean ε, and the sunlight is AM1.5G. The sphere is far smaller than the wavelength, and a value for a range is a mean over photon energy. The dip is the lowest clear local minimum from 390 to 750 nm, and its place is only rough.", "The lowest plasmon is taken as the first energy at which ε₁ rises through zero with an ε₂ under 2, or under 5 if that zero is sharp. The strongest peak of energy loss can lie far higher. Over 8 eV ε₁ often grazes zero, so the plasmon can be many eV wide, and another zero could have counted. Its energy hasn't been tested against measurement."], "structure": {"cell": {"a": 7.816, "c": 4.004}, "sites": [["Mg", "1a", 0, 0, 0], ["Zr", "3f", 0.4029, 0, 0], ["Zr", "3g", 0.7553, 0, 0.5], ["Bi", "2d", "1/3", "2/3", 0.5]], "relaxed_in": "r²SCAN", "starting_structure": "a calculated one from the Open Quantum Materials Database"}, "values": {"unscreened_plasma_energy_of_free_electrons_eV": 2.38, "least_unscreened_plasma_energy_over_polarisations_eV": 1.8, "polarisation_of_plasmon_and_onset": "along c", "lowest_plasmon_eV": 15.57, "interband_onset_eV": null, "reflectance_percent": {"450 nm": 44, "550 nm": 49, "633 nm": 54, "650 nm": 54}, "permittivity_at_633_nm": {"ε1": 1.0, "ε2": 21}, "dip_in_reflectance": {"wavelength_nm": 390, "reflectance_percent": 41}, "interband_ε2": {"0.5 eV": 28, "0.75 eV": 29, "1 eV": 28, "1.25 eV": 32, "1.5 eV": 28, "2 eV": 20, "3 eV": 12, "5 eV": 9.0}, "colour_CIELAB": {"L*": 76, "a*": 2, "b*": 5, "C*": 6}, "sunlight_absorbed_by_an_opaque_piece_percent": 47, "daylight_through_a_10_nm_film_percent": 26, "width_of_hyperbolic_range_eV": 0.0, "absorption_of_a_small_sphere_in_water_um2_per_um3": {"400 to 700 nm": 15, "700 to 1350 nm": 4.3}, "mean_interband_ε2_from_800_to_2500_nm": 29}, "ground_state": {"method": "r²SCAN", "program": "dft", "energy_above_hull_meV_per_atom": 72, "magnetic_order": "none"}, "notes_on_the_results": {"notes": ["The free electrons' plasma energy is 2.38 eV (1.8 across c and 3.2 along c). The plasmon is given for light polarised along c, where the crystal conducts best. That polarisation's ε₁ first rises through zero at 0.58 eV, but with an ε₂ of 20 that is too damped to count as a plasmon. The lowest zero that is sharp, or has little loss, is the plasmon at 15.57 eV.", "Up to 8 eV, the mean ε₂ of the transitions between bands has local peaks of 35 at 1.2 eV, 16 at 3.8 eV and 9.5 at 6.8 eV. For light polarised along c, the ε₂ of the transitions between bands is already over 1 at 0.3 eV, the lowest energy that is looked at, so no onset is given. A clear window, in which it stays under 1 just above the plasmon, is looked for only where the plasmon lies under 5 eV.", "The absorption of a small sphere of it in water has no strong, clear peak between 0.5 and 5 eV, but rises to 54 μm² per μm³ by 5 eV. The sphere's plasmon needs ε₁ near −3.5 and a small ε₂.", "From 6.13 eV to 6.57 eV, ε₁ is negative for one polarisation and positive for another, and that is the widest of several such stretches. But to count as hyperbolic it has to be larger in size than ε₂ in both, and no such range is 0.05 eV wide. Within that stretch it comes nearest at 6.36 eV, where ε is 0.36 + 8.2i across c and −3.0 + 7.6i along c."]}, "run_times": {"this_property": ["r²SCAN single point with independent-particle optics (9 atoms, 396 k-points, 147 bands, k·p interpolation between the k-points): 1.7 min on 4 vCPUs (AMD EPYC)."]}}